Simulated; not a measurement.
{"formula": "Mn3RhAl4", "space_group": "P2/m", "property": "plasma frequency and Fermi velocity", "method": {"name": "r²SCAN", "program": "The DFT code and BoltzTraP2 26.3.1", "known_error": "In our tests on 28 metals, its plasma frequencies missed the measured ones by 13% in the median and were mostly too high, most of all in the magnets Fe and FeSn, at 1.7 and 2.6 times the measured."}, "notes": ["BoltzTraP2 interpolated the bands from 1904 irreducible k-points. The sums over the Fermi surface are at 300 K, without spin–orbit coupling. The plasma frequency is Drude's, unscreened. All electrons are taken to have one mean free path λ, which isn't calculated. Correlations that make electrons heavier are left out.", "These are the figures of the magnetic order that is given, and can change much with that order.", "The remaining notes are on the crystal's structure and ground state.", "r²SCAN can give a metal moments that are too large, or that the real one lacks, and can choose the wrong order.", "r²SCAN's large moments on Mn made several metals' volumes over 5% too large in our tests."], "caution": "The crystal's structure or ground state is in some doubt; see the notes after the results.", "structure": {"cell": {"a": 4.385, "b": 2.874, "c": 8.743, "beta": 97.23}, "sites": [["Mn", "1a", 0, 0, 0], ["Mn", "2m", 0.4533, 0, 0.2453], ["Rh", "1c", 0, 0, 0.5], ["Al", "1e", 0.5, 0.5, 0], ["Al", "1h", 0.5, 0.5, 0.5], ["Al", "2n", 0.0414, 0.5, 0.743]], "relaxed_in": "r²SCAN", "starting_structure": "a calculated one from the Alexandria database"}, "values": {"plasma_frequency_eV": 2.64, "rms_fermi_velocity_1e5_m_per_s": 2.77, "resistivity_times_mean_free_path_1e-16_ohm_m2": 21.2, "lowest_plasma_frequency_eV": 2.35, "highest_plasma_frequency_eV": 2.86, "resistivity_times_mean_free_path_along_best_axis_1e-16_ohm_m2": 18.0, "resistivity_times_mean_free_path_along_worst_axis_1e-16_ohm_m2": 24.7}, "ground_state": {"method": "r²SCAN", "program": "dft", "energy_above_hull_meV_per_atom": 44, "magnetic_order": "antiferromagnetic"}, "notes_on_the_results": {"notes": ["The plasma frequency is 2.86 eV at 5° from [10−1], 2.67 along b and 2.35 at 30° from the normal to the bc plane, with a root mean square of 2.64. On their own k-mesh, these sums have 0.47 states per eV and atom at the Fermi level.", "The resistivity times λ is 18.0 × 10⁻¹⁶ Ω m² at 2° from [10−1], 22.0 along b and 24.7 at 27° from the normal to the bc plane, with a harmonic mean of 21.2.", "The remaining notes are on the crystal's structure and ground state.", "The crystal's relaxation began in space group Pmmm with 8 atoms in the primitive cell, and didn't keep that symmetry.", "Against the structure on which the magnetic orders were first compared, the lowest one's relaxation strains the crystal by up to 6.7% and shifts atoms by up to 0.20 Å."]}, "run_times": {"this_property": ["r²SCAN single point with band energies, 11 runs (16 atoms, 384 k-points, spin-polarised): from 27 s (bands at 99 k-points) to 54 s (bands at 476 k-points) on 16 vCPUs (AMD EPYC), summing to 8.4 min.", "BoltzTraP2, band interpolation and Boltzmann transport, 4 runs (16 atoms, 14 bands): from 4 s (99 irreducible k-points) to 20 s (1,904 irreducible k-points) on 4 vCPUs (AMD EPYC), summing to 35 s.", "Together these used 2.3 vCPU-hours."]}}